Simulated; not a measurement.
{"formula": "CuMg2(PO4)2", "space_group": "P-1", "property": "refractive index and optical absorption", "method": {"name": "r²SCAN by independent particles, moved to HSE06's gap, without excitons, local fields, phonons or spin–orbit coupling", "program": "dft", "known_error": "We have no test on magnets, and in our tests on 54 other crystals with direct gaps over 1.2 eV, it missed the refractive index measured below the gap by 3% on average."}, "notes": ["The onsets share the error of HSE06's gap. In our tests on nine magnetic oxides of copper, HSE06's gap was always wider than the measured one, by 1.4 eV on average.", "Coordinates of k are in the reciprocal axes of the conventional cell.", "The remaining notes are on the crystal's structure and ground state.", "r²SCAN can choose the wrong magnetic order, or give one to a crystal that really has none."], "caution": "Some of these results are doubtful; see the notes after them.", "structure": {"cell": {"a": 4.836, "b": 5.248, "c": 6.42, "alpha": 71.35, "beta": 86.95, "gamma": 68.59}, "sites": [["Cu", "1a", 0, 0, 0], ["Mg", "2i", 0.2849, 0.2459, 0.3082], ["P", "2i", 0.3604, 0.3538, 0.7745], ["O", "2i", 0.1491, 0.6606, 0.6621], ["O", "2i", 0.2377, 0.2232, -0.0041], ["O", "2i", 0.3312, 0.6402, 0.1724], ["O", "2i", 0.399, 0.1586, 0.6316]], "relaxed_in": "r²SCAN", "starting_structure": "a calculated one from the Open Quantum Materials Database"}, "values": {"refractive_index_at_long_wavelengths": 1.65, "electronic_permittivity": 2.71, "refractive_index_at_589_nm": 1.66, "refractive_index_at_589_nm_by_polarisation": {"at 17° from c": 1.6, "at 23° from b": 1.69, "at 29° from a": 1.71}, "birefringence_at_long_wavelengths": 0.101, "birefringence_at_589_nm": 0.116, "abbe_number": 49, "onset_of_direct_absorption_at_1_per_μm_eV": 4.52, "onset_above_band_gap_eV": 0.33, "onset_of_direct_absorption_at_10_per_μm_eV": 5.09, "direct_absorption_at_589_nm_per_μm": 0, "efficiency_of_an_ideal_solar_cell_0.5_μm_thick_by_direct_absorption_percent": 0.0}, "ground_state": {"method": "r²SCAN", "program": "dft", "energy_above_hull_meV_per_atom": 0, "magnetic_order": "ferromagnetic", "kind_of_order_is_decided_in_this_method": false}, "notes_on_the_results": {"notes": ["Every transition is moved up by 2.21 eV, which makes the least direct gap 4.39 eV, as in HSE06. The band gap in HSE06 is 4.19 eV, and without a phonon or the flip of a spin nothing is absorbed between the two.", "The transition across r²SCAN's least direct gap, at the zone-boundary point k = (0.5, 0.5, 0), is forbidden or nearly so: its Kane energy 2|p|²/m is under 0.01 eV. No transition at that point up to 3.0 eV higher has a mean Kane energy of 1 eV.", "Some polarisation reaches 1 per μm at 4.50 eV, and at 4.63 eV all of them do, a spread of 0.14 eV. The first polarisation lies at 14° from a and the last at 13° from c, 87° apart.", "Up to 11 eV, the mean ε₂, smoothed, has peaks of 1.0 at 5.5 eV, 0.63 at 6.2 eV and 0.53 at 7.5 eV.", "The shift exceeds the gap that it corrects, so the strength of the absorption near the edge is uncertain. Where that absorption is strong, the index is uncertain too, even at long wavelengths. In a magnet one shift for all transitions is crude, and those within an ion's own shell, which colour many such crystals, are missing. Local fields, which are strong in a molecule or a molecular ion, would lower the index most along its bonds, and can halve the birefringence.", "The remaining notes are on the crystal's structure and ground state.", "The magnetic order is undecided, since the lowest states are too close to rank with confidence.", "The gap depends on the order: in r²SCAN and on the same k-points, another state, with opposed spins and no net moment, has a gap that is 0.07 eV wider.", "Without a U, the gap in r²SCAN of a compound with moments on an open d shell can be several times too narrow."]}, "run_times": {"this_property": ["HSE06 single point with band energies (13 atoms, 60 k-points, bands at 7 k-points, spin-polarised): 41 s on 16 vCPUs (AMD EPYC).", "r²SCAN single point with independent-particle optics, 2 runs (13 atoms, 320 k-points, spin-polarised): 55 s (1 k-point for the optics, 18 empty bands) and 5.8 min (35 empty bands) on 16 vCPUs (AMD EPYC).", "Together these used 2.0 vCPU-hours."]}}